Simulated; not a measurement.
{"material": "amorphous SiO₂/largely crystalline HfO₂ with an oxide layer of 75% In and 25% Ta", "family": "dipole layers between amorphous silica and largely crystalline hafnia", "design": {"dopant": "Ta", "codopant": "In", "share": 75}, "added_cations_1e14_per_cm2": {"In": 5.44, "Ta": 1.81}, "method": "Learned potentials made this structure. NEP89 quenched the two films, and PET-MAD relaxed them, and then, with every mass set to 25 u, melted the middle of the stack at 5000 K, held it at 3200 K for 4.5 ps, cooled it to 1400 K in 9 ps and then to 100 K, and relaxed it. r²SCAN at 500 eV (PAW, Γ point, dipole correction) then relaxed it for up to 12 steps, towards 0.12 eV/Å. Atoms tagged 0 stayed where the potentials put them, and those tagged 2 moved as one body. The undoped stacks' and crystalline oxides' values were calculated beforehand in the DFT code, with the same PAW files. A threshold shift is the vacuum step of a blank, which is the same stack with a layer of HfO₂, less this stack's.", "check_against_measurements": "This method missed its check: for six elements, differences between mean shifts were 0.32 V off, where 0.25 was allowed and predicting no change gives 0.44. That supports a large change's direction, and not its size. The other quantities are unchecked. No measured shift was compared for In.", "limits": "There is no silicon channel, gate metal or fixed charge, and the layer was put at the interface by hand. The potentials have no explicit long-range electrostatics. PET-MAD's energies favour large dipoles more than r²SCAN's do, so it probably exaggerates differences between layers. The slab's free faces can set its gap. The melt's height is fixed by an assumed volume for each oxide, which the added thickness mostly repeats.", "note": "This is one small glass. Its step scatters from glass to glass by 0.6 to 1.2 V, depending on the layer, so only the mean of many is a prediction. A state's shares are as the DFT code divides it among the atoms, and another division would give other shares.", "zero_of_the_shifts": "The blank only adds HfO₂ to HfO₂, which should shift nothing, yet its vacuum step lies 0.26 ± 0.05 V from that of the stack with no layer, for an unknown cause. So the zero of these shifts is unsure by about that much, and those from the blank were mostly more negative than the measured ones. This layer's mean shift is negative from the blank and positive from the stack with no layer, so the calculation doesn't show which way it moves a threshold.", "threshold_shift_of_all_cells_V": {"mean": -0.159, "standard_error": 0.066, "cells": 127, "mean_from_the_stack_with_no_layer": 0.106}, "r2SCAN": {"vacuum_step_hafnia_less_silica_eV": -1.294, "slab_gap_eV": 3.418, "highest_filled_state_shares": {"Si": 0.0, "O": 0.95, "Hf": 0.04, "In": 0.01, "Ta": 0.0}, "lowest_empty_state_shares": {"Si": 0.02, "O": 0.54, "Hf": 0.08, "In": 0.31, "Ta": 0.04}, "threshold_shift_V": -0.558, "largest_force_left_eV_per_angstrom": 0.599, "dopants": {"In": {"effective_coordination_number": 4.77, "oxygen_bond_angstrom": 2.122, "share_of_its_oxygens_on_Si": 0.27, "share_of_its_oxygens_on_Hf": 0.62}, "Ta": {"effective_coordination_number": 4.26, "oxygen_bond_angstrom": 1.879, "share_of_its_oxygens_on_Si": 0.11, "share_of_its_oxygens_on_Hf": 0.44}}, "Si_O_Si_bridges": 42, "oxygens_on_one_Si": 12, "O_O_bonds": 0}, "structure_from_the_learned_potentials": {"cell_angstrom": [10.5, 10.5, 29.0], "elements": "Si Si Si O O O O O Si O O O O O O O O O Si O Si O O O Si O O O O O Si O Si O O Si Si O Si Si Si O O O Si O O O Si O O Si O Si Si O O O O O O O O Si O O O Si Si O Si Si Hf O O Hf Hf O Hf O O O O O O Hf O Hf O Hf Hf O O Hf Hf O O O O Hf O O Hf O O O O Hf Hf Hf O Hf O O O O O Hf O O O O O Hf O Hf Hf O Hf O O O Hf O Hf O O O O O Hf O O O In O In O O O O O O In In In O O In Ta O O O Ta O O", "tags": "1010001100100101101101001010101101011000111101100110110100011001010110001221222122211212222212121222111211211122111121211121212211112222212111211111111111111111111111", "positions_angstrom": [[2.622, 0.872, 14.335], [5.356, 6.507, 5.789], [5.511, 1.675, 9.148], [4.18, 5.397, 5.628], [1.628, 4.806, 5.556], [1.114, 8.47, 7.723], [3.633, 10.1, 10.923], [4.748, 7.176, 14.376], [8.049, 5.33, 6.001], [6.78, 2.412, 8.454], [1.981, 3.172, 16.957], [6.089, 2.103, 5.937], [2.906, 4.525, 7.852], [5.928, 9.209, 12.045], [0.042, 10.028, 5.924], [8.386, 3.331, 11.703], [2.668, 9.785, 14.478], [6.75, 5.894, 5.196], [3.193, 5.546, 9.076], [1.263, 1.509, 14.98], [1.043, 8.726, 6.131], [5.359, 8.261, 9.709], [2.514, 9.02, 5.572], [9.442, 9.755, 8.257], [0.476, 1.796, 9.492], [4.476, 9.098, 7.475], [1.18, 0.035, 12.192], [7.927, 3.803, 6.509], [9.189, 9.601, 12.144], [8.487, 1.21, 6.706], [9.482, 4.21, 10.8], [3.056, 1.415, 12.815], [0.017, 8.71, 8.881], [10.121, 5.226, 11.84], [3.513, 2.834, 5.915], [0.975, 2.981, 15.677], [7.191, 3.636, 12.76], [0.571, 7.324, 5.47], [4.574, 1.642, 6.288], [4.758, 7.742, 8.309], [2.532, 0.662, 11.467], [0.041, 3.278, 9.949], [5.922, 0.304, 9.872], [9.918, 3.053, 16.316], [0.358, 5.767, 5.909], [1.964, 1.483, 10.145], [9.913, 0.885, 10.349], [5.62, 6.753, 7.372], [9.351, 6.058, 8.435], [2.163, 5.612, 10.339], [8.802, 5.011, 9.546], [4.083, 9.208, 5.894], [4.651, 5.1, 9.705], [2.898, 5.799, 11.813], [9.804, 0.37, 7.128], [9.674, 7.394, 9.234], [4.896, 7.964, 5.17], [0.142, 5.61, 7.53], [4.504, 1.344, 7.893], [6.194, 4.686, 11.889], [3.638, 4.332, 12.018], [0.369, 1.413, 7.833], [4.37, 0.25, 5.47], [4.892, 4.131, 10.99], [9.456, 5.36, 5.174], [0.646, 9.116, 10.28], [3.315, 7.041, 8.475], [10.416, 10.169, 11.272], [5.192, 9.597, 10.682], [8.207, 6.273, 7.321], [3.06, 4.377, 6.229], [7.349, 2.369, 6.917], [5.345, 2.614, 14.919], [9.885, 5.136, 23.774], [6.388, 7.943, 23.829], [8.214, 10.012, 19.737], [1.138, 9.094, 23.398], [9.887, 10.386, 23.775], [8.135, 3.843, 23.403], [2.905, 6.229, 20.101], [1.137, 7.624, 22.008], [1.135, 5.1, 21.816], [2.885, 5.136, 23.77], [6.198, 2.404, 13.147], [9.915, 8.956, 19.987], [2.887, 1.26, 22.3], [7.887, 3.53, 17.95], [8.139, 9.093, 23.403], [6.383, 2.693, 23.83], [6.386, 1.257, 22.305], [1.136, 3.844, 23.398], [8.134, 2.372, 22.016], [6.386, 3.695, 19.984], [2.887, 6.51, 22.3], [8.182, 4.77, 19.703], [4.645, 10.349, 21.817], [7.774, 7.17, 13.24], [2.887, 7.946, 23.825], [4.642, 5.1, 21.818], [4.637, 3.844, 23.4], [1.182, 4.076, 14.562], [1.168, 1.059, 18.26], [1.134, 10.104, 19.64], [8.137, 7.623, 22.014], [6.338, 8.92, 19.709], [2.947, 7.058, 16.228], [8.136, 5.097, 21.82], [6.626, 7.397, 18.252], [1.096, 4.872, 19.782], [2.97, 2.177, 18.363], [4.639, 7.624, 22.012], [9.884, 1.258, 22.303], [4.59, 6.32, 18.065], [9.865, 6.142, 20.238], [3.111, 8.939, 19.48], [6.404, 6.208, 20.022], [8.136, 10.348, 21.82], [6.337, 2.242, 18.478], [6.386, 5.134, 23.777], [2.773, 3.685, 19.712], [8.34, 6.033, 18.113], [9.813, 0.943, 20.125], [1.135, 10.349, 21.816], [8.26, 4.713, 16.177], [9.89, 7.946, 23.826], [4.69, 10.131, 19.761], [4.64, 9.094, 23.401], [1.134, 2.373, 22.009], [2.633, 7.349, 18.258], [5.641, 8.654, 17.019], [6.415, 0.995, 20.169], [6.594, 6.066, 16.378], [6.388, 6.508, 22.304], [4.637, 2.374, 22.011], [9.886, 6.509, 22.302], [6.387, 10.384, 23.779], [2.888, 10.386, 23.769], [9.991, 3.69, 19.537], [2.884, 2.696, 23.824], [4.651, 0.9, 18.212], [4.66, 4.867, 19.644], [2.911, 0.942, 20.176], [9.887, 2.696, 23.827], [8.221, 8.672, 17.992], [0.062, 5.543, 13.772], [7.578, 4.162, 14.289], [9.927, 7.451, 18.43], [1.088, 6.044, 18.186], [9.565, 5.907, 15.567], [8.198, 9.588, 14.988], [4.99, 2.644, 10.362], [4.711, 3.461, 18.107], [1.096, 8.684, 18.062], [2.385, 7.869, 14.295], [9.775, 2.078, 18.201], [5.817, 7.238, 12.55], [1.972, 6.257, 13.07], [0.114, 7.861, 14.039], [7.003, 10.14, 16.539], [8.923, 8.537, 13.673], [8.016, 0.786, 18.11], [6.454, 1.744, 16.288], [3.846, 1.471, 15.238], [4.741, 6.181, 15.93], [4.002, 6.955, 11.719], [4.601, 4.448, 15.328]]}, "structure_after_r2SCAN": {"cell_angstrom": [10.5, 10.5, 29.0], "elements": "Si Si Si O O O O O Si O O O O O O O O O Si O Si O O O Si O O O O O Si O Si O O Si Si O Si Si Si O O O Si O O O Si O O Si O Si Si O O O O O O O O Si O O O Si Si O Si Si Hf O O Hf Hf O Hf O O O O O O Hf O Hf O Hf Hf O O Hf Hf O O O O Hf O O Hf O O O O Hf Hf Hf O Hf O O O O O Hf O O O O O Hf O Hf Hf O Hf O O O Hf O Hf O O O O O Hf O O O In O In O O O O O O In In In O O In Ta O O O Ta O O", "tags": "1010001100100101101101001010101101011000111101100110110100011001010110001221222122211212222212121222111211211122111121211121212211112222212111211111111111111111111111", "positions_angstrom": [[2.377, 0.5, 14.254], [5.356, 6.507, 5.789], [5.542, 1.619, 9.112], [4.18, 5.397, 5.628], [1.628, 4.806, 5.556], [1.114, 8.47, 7.723], [3.781, 10.159, 10.847], [4.913, 6.77, 13.986], [8.049, 5.33, 6.001], [6.78, 2.412, 8.454], [1.485, 2.536, 16.843], [6.089, 2.103, 5.937], [2.906, 4.525, 7.852], [5.974, 9.131, 12.024], [0.042, 10.028, 5.924], [8.33, 3.085, 11.318], [2.723, 9.449, 14.27], [6.75, 5.894, 5.196], [3.184, 5.54, 9.049], [0.892, 1.038, 14.612], [1.043, 8.726, 6.131], [5.413, 8.22, 9.706], [2.514, 9.02, 5.572], [9.442, 9.755, 8.257], [0.573, 1.812, 9.456], [4.476, 9.098, 7.475], [1.37, 0.057, 12.152], [7.927, 3.803, 6.509], [9.349, 9.605, 12.132], [8.487, 1.21, 6.706], [9.459, 4.091, 10.657], [3.267, 1.255, 12.942], [0.017, 8.71, 8.881], [10.052, 5.024, 11.784], [3.513, 2.834, 5.915], [0.728, 2.508, 15.39], [7.195, 3.382, 12.445], [0.571, 7.324, 5.47], [4.574, 1.642, 6.288], [4.758, 7.742, 8.309], [2.706, 0.7, 11.417], [0.111, 3.295, 9.801], [6.061, 0.26, 9.801], [9.65, 2.459, 15.836], [0.358, 5.767, 5.909], [2.077, 1.546, 10.152], [10.062, 0.913, 10.371], [5.62, 6.753, 7.372], [9.351, 6.058, 8.435], [2.099, 5.507, 10.251], [8.777, 4.981, 9.48], [4.083, 9.208, 5.894], [4.649, 5.058, 9.634], [2.838, 5.679, 11.712], [9.804, 0.37, 7.128], [9.678, 7.393, 9.25], [4.896, 7.964, 5.17], [0.142, 5.61, 7.53], [4.504, 1.344, 7.893], [6.204, 4.539, 11.696], [3.618, 4.228, 11.899], [0.369, 1.413, 7.833], [4.37, 0.25, 5.47], [4.866, 4.036, 10.872], [9.456, 5.36, 5.174], [0.72, 9.122, 10.252], [3.315, 7.041, 8.475], [10.557, 10.186, 11.269], [5.321, 9.591, 10.645], [8.207, 6.273, 7.321], [3.06, 4.377, 6.229], [7.349, 2.369, 6.917], [4.921, 1.995, 14.389], [9.781, 4.13, 23.146], [6.284, 6.937, 23.201], [8.115, 9.082, 19.082], [1.034, 8.088, 22.77], [9.783, 9.38, 23.147], [8.032, 2.838, 22.775], [2.796, 5.231, 19.519], [1.033, 6.619, 21.38], [1.031, 4.094, 21.188], [2.782, 4.131, 23.141], [6.158, 2.191, 12.797], [9.831, 7.992, 19.253], [2.783, 0.255, 21.671], [7.617, 2.74, 17.317], [8.035, 8.088, 22.774], [6.28, 1.688, 23.202], [6.282, 0.252, 21.676], [1.032, 2.839, 22.769], [8.03, 1.367, 21.388], [6.236, 2.727, 19.426], [2.784, 5.505, 21.671], [8.067, 3.814, 19.149], [4.541, 9.344, 21.189], [7.834, 6.911, 12.621], [2.784, 6.941, 23.197], [4.538, 4.095, 21.19], [4.533, 2.838, 22.772], [1.137, 3.651, 14.389], [1.062, 0.084, 17.558], [1.027, 9.139, 18.978], [8.033, 6.618, 21.385], [6.234, 7.996, 19.198], [2.899, 6.369, 15.743], [8.032, 4.091, 21.191], [6.509, 6.488, 17.82], [0.969, 3.847, 19.096], [2.867, 1.247, 17.667], [4.535, 6.619, 21.383], [9.78, 0.252, 21.674], [4.482, 5.405, 17.533], [9.794, 5.134, 19.62], [2.955, 7.993, 19.007], [6.272, 5.244, 19.482], [8.032, 9.342, 21.192], [6.208, 1.37, 17.892], [6.282, 4.129, 23.148], [2.697, 2.697, 19.142], [8.187, 5.17, 17.686], [9.714, -0.028, 19.469], [1.031, 9.344, 21.187], [8.192, 4.093, 15.802], [9.786, 6.94, 23.197], [4.583, 9.187, 19.143], [4.536, 8.088, 22.772], [1.03, 1.367, 21.38], [2.565, 6.425, 17.786], [5.322, 7.699, 16.579], [6.278, 0.048, 19.551], [6.569, 5.425, 15.895], [6.284, 5.502, 21.675], [4.533, 1.369, 21.382], [9.782, 5.503, 21.673], [6.283, 9.378, 23.15], [2.784, 9.381, 23.14], [9.803, 2.698, 18.907], [2.781, 1.691, 23.195], [4.648, -0.124, 17.52], [4.501, 3.885, 19.065], [2.851, 0.023, 19.468], [9.783, 1.69, 23.199], [8.044, 7.764, 17.421], [0.011, 5.2, 13.712], [7.851, 3.901, 13.826], [9.84, 6.536, 17.581], [1.023, 5.163, 17.617], [9.59, 5.466, 15.576], [7.929, 9.041, 14.707], [4.894, 2.53, 10.292], [4.56, 2.527, 17.502], [1.06, 7.785, 17.369], [2.123, 7.589, 14.24], [9.673, 1.114, 17.56], [5.817, 7.041, 12.136], [1.893, 5.993, 12.978], [-0.042, 7.535, 13.944], [6.415, 9.39, 16.033], [8.825, 8.256, 13.361], [7.828, -0.062, 17.466], [6.1, 0.977, 15.584], [3.301, 1.186, 15.427], [4.742, 5.666, 15.412], [3.87, 6.892, 11.559], [4.632, 3.89, 14.792]]}, "run_times": ["melt and quench of 2 cells with the learned potential PET-MAD, 64 runs (166 atoms): 2,047 to 6,101 s each on 4 vCPUs (AMD EPYC, Intel Xeon).", "r²SCAN relaxation, 128 runs (166 atoms): 127 to 1,337 s each on 16 vCPUs (AMD EPYC, Intel Xeon).", "HSE06 single point, 4 runs (166 atoms): 655 to 1,292 s each on 16 vCPUs (AMD EPYC, Intel Xeon)."]}